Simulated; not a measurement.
{"formula": "BaBe2CoF8", "space_group": "C2/m", "property": "magnetic ground state among collinear orders", "method": {"name": "r²SCAN+U (U = 2.3 eV on Co)", "program": "dft", "known_error": "On oxides and halides with a U in our tests, it told rightly whether a magnet has a net moment or is an antiferromagnet in 158 of 184, missed measured ordered moments by 0.3 μB on average, and gave an order to 10 of 11 that really have none. Its competing phases and elements may have used any of our builds. Put on one zero, their energies agreed within 0.13 meV per atom in nine of ten, but about one magnetic run in fifty ended in another state."}, "notes": ["The moments are spins alone, and a site's is that within a sphere whose radius is about 0.4 of its atom's shortest bond.", "In our tests on five chlorides and bromides, the gap in r²SCAN with a U was up to 1.5 eV too narrow. We have tested no fluoride, whose gap may be several eV too narrow."], "caution": "Some of these results are doubtful; see the notes after them.", "structure": {"cell": {"a": 8.06, "b": 5.272, "c": 7.686, "beta": 95.42}, "sites": [["Ba", "2a", 0, 0, 0], ["Be", "4i", 0.3767, 0, 0.7123], ["Co", "2c", 0, 0, 0.5], ["F", "4i", 0.2427, 0, 0.5605], ["F", "4i", 0.3153, 0, 0.9], ["F", "8j", 0.0139, 0.2575, 0.2974]], "relaxed_in": "r²SCAN+U (U = 2.3 eV on Co)", "starting_structure": "a calculated one from the Alexandria database"}, "values": {"magnetic_order": "ferromagnetic", "kind_of_order_is_decided_in_this_method": false, "net_moment_μB_per_formula_unit": 3.0, "magnetisation_T": 0.22, "site_moments_μB": {"Co": 2.63}, "list_of_orders": [{"order": "spins opposed in half of the Co–Co pairs at 4.82 Å and all at 7.69 Å", "energy_meV_per_magnetic_atom": -0.1}, {"order": "spins opposed in half of the Co–Co pairs at 4.82 Å and none at 7.69 Å", "energy_meV_per_magnetic_atom": -0.1}, {"order": "spins opposed in none of the Co–Co pairs at 4.82 Å and all at 7.69 Å", "energy_meV_per_magnetic_atom": 0.0}, {"order": "parallel spins", "energy_meV_per_magnetic_atom": 0}, {"order": "spins opposed in all of the Co–Co pairs at 4.82 Å and all at 7.69 Å", "energy_meV_per_magnetic_atom": 0.1}]}, "ground_state": {"method": "r²SCAN+U", "program": "dft", "energy_above_hull_meV_per_atom": 38}, "notes_on_the_results": {"notes": ["By their coarse meshes of k-points, the list's energies can be several meV off.", "The lowest orders that were compared lie within 1 meV per magnetic atom of each other, so in this method the crystal would order only below about 10 K, if at all, unless other pairs of spins couple more strongly.", "The magnetic order is undecided, since the lowest states are too close to rank with confidence. One of them has opposed spins and no net moment, and the values are for another.", "No state is clearly lower than this one, of those found from seven collinear starts. The list's distances and energies, per Co, are from rougher runs with fewer k-points, on the structure relaxed from parallel spins. With the full k-points, and relaxed only where that promised a gain, the best other state lies 0.1 meV per Co lower. That is so slight that parallel spins are shown by convention. In the rougher runs, an opposed order at +0.1 meV per Co has a gap in r²SCAN+U that is 0.05 eV wider than parallel spins'. The list leaves out further states, from +0.1 up.", "The electrons with a U may settle in several states, and this is the lowest that a search found in this cell."]}}